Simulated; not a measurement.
{"material": "ZrSeS on MoTeSe", "family": "stacked monolayers of transition-metal dichalcogenides", "design": {"first": "MoTeSe", "second": "ZrSeS"}, "what": "The band offsets of one monolayer on another. The barrier for an electron is the second sheet's conduction edge less the first's, and for a hole the first's valence edge less the second's. Where a sheet's two faces are of different elements, the one named last faces the other sheet. A polar sheet's free structure may be given either way up. No sheet's stability was tested. Structures are Cartesian, in Å.", "method": "Each free sheet is relaxed in r²SCAN+rVV10 within its structure type, after a rough relaxation in PBEsol. Its band edges against the vacuum are HSE06's, with r²SCAN's shift by spin–orbit coupling. A slightly strained common cell, relaxed in r²SCAN+rVV10, adds the dipole that joining makes. It stands for a twisted or incommensurate stack, on which the spacing and binding depend. The sheets' mixing of states and screening of each other are left out, as are excitons, and an alloy is one ordered cell. All is in VASP, without spin polarisation.", "check_against_measurements": {"summary": "Five measured barriers for electrons, all between dichalcogenides of Mo, W or Pt, were missed by 0.07 eV on average, and the difference between two that share a sheet by 0.13 eV, against 0.29 for predicting no change. Three are differences of excitons' energies that neglect their binding, so are probably too small (Baranowski 2017, Catanzaro 2023, Zhao 2024), one is converted from a valence offset (Li 2021, with Goryca 2019's gaps), and the only one from tunnelling spectra was missed by 0.26 eV (Zhang 2025). No polar sheet, no sheet of Zr, Hf or Pd, and no gap or binding energy was checked.", "properties": {"barrier for electrons": {"bar": "missed, with only five measured junctions and four independent changes, where it asks for six of each (their error in a change was 0.13 eV, against 0.29 for predicting none)", "least_change_taken_as_resolved": "0.3 eV"}}, "failed": {"barrier for holes": "an error in a change of 1.12 eV, against a bar of 0.35 and 1.07 for predicting no change, mostly through three doubtful measurements among nine"}}, "first": {"name": "MoTeSe", "formula": "MoTeSe", "structure_type": "trigonal prisms, like MoS₂", "edges_against_the_facing_vacuum_eV": {"r2SCAN": {"valence": -5.721, "conduction": -4.343}, "HSE06": {"valence": -5.924, "conduction": -4.208}, "HSE06_with_spin_orbit_shift": {"valence": -5.808, "conduction": -4.215}}, "edges_in_this_cell's_zone": ["K", "K"], "gap_eV": 1.592, "least_direct_gap_eV": 1.592, "vacuum_rise_from_far_to_facing_side_eV": 0.82, "before_relaxing": {"symbols": ["Se", "Mo", "Te"], "cell": [[3.3536, 0.0, 0.0], [-1.6768, 2.904303, 0.0], [0.0, 0.0, 17.613473]], "positions": [[-0.0, 1.936202, 7.0], [0.0, 0.0, 8.674731], [-0.0, 1.936202, 10.613473]]}, "relaxed": {"symbols": ["Se", "Mo", "Te"], "cell": [[3.423682, 0.0, 0.0], [-1.711841, 2.964995, 0.0], [0.0, 0.0, 17.458476]], "positions": [[-0.0, 1.976664, 7.0], [-0.0, 0.0, 8.606471], [-0.0, 1.976664, 10.458476]]}}, "second": {"name": "ZrSeS", "formula": "ZrSeS", "structure_type": "octahedra, like CdI₂", "edges_against_the_facing_vacuum_eV": {"r2SCAN": {"valence": -6.17, "conduction": -5.092}, "HSE06": {"valence": -6.421, "conduction": -4.932}, "HSE06_with_spin_orbit_shift": {"valence": -6.305, "conduction": -4.929}}, "edges_in_this_cell's_zone": ["Γ", "M"], "gap_eV": 1.376, "least_direct_gap_eV": 1.981, "vacuum_rise_from_far_to_facing_side_eV": -0.084, "before_relaxing": {"symbols": ["S", "Zr", "Se"], "cell": [[3.6751, 0.0, 0.0], [-1.83755, 3.18273, 0.0], [0.0, 0.0, 17.151943]], "positions": [[-0.0, 2.12182, 7.0], [0.0, 0.0, 8.450097], [1.83755, 1.06091, 10.151943]]}, "relaxed": {"symbols": ["S", "Zr", "Se"], "cell": [[3.73564, 0.0, 0.0], [-1.86782, 3.235159, 0.0], [0.0, 0.0, 17.006284]], "positions": [[-0.0, 2.156773, 7.0], [-0.0, 0.0, 8.38677], [1.86782, 1.078386, 10.006284]]}}, "alignment": "type II, with electrons in ZrSeS and holes in MoTeSe, 0.93 eV apart", "barriers_from_first_into_second_eV": {"electron": -0.657, "hole": 0.441}, "stack": {"principal_strains": [[-0.0187, -0.0187], [0.0198, 0.0198]], "spacing_A": 3.378, "rigid_binding_meV_per_A2": 15.34, "rise_of_second_sheet_by_the_dipole_eV": 0.056, "before_relaxing": {"symbols": ["Se", "Mo", "Te", "Se", "Mo", "Te", "Se", "Mo", "Te", "Se", "Mo", "Te", "Se", "Mo", "Te", "Se", "Mo", "Te", "Se", "Mo", "Te", "Se", "Mo", "Te", "Se", "Mo", "Te", "S", "Zr", "Se", "S", "Zr", "Se", "S", "Zr", "Se", "S", "Zr", "Se", "S", "Zr", "Se", "S", "Zr", "Se", "S", "Zr", "Se"], "cell": [[10.079172, 0.0, 0.0], [-5.039586, 8.728818, 0.0], [0.0, 0.0, 23.80376]], "positions": [[-0.0, 1.939738, 10.458476], [0.0, 0.0, 8.852005], [-0.0, 1.939738, 7.0], [-1.679862, 4.849344, 10.458476], [-1.679862, 2.909606, 8.852005], [-1.679862, 4.849344, 7.0], [-3.359724, 7.75895, 10.458476], [-3.359724, 5.819212, 8.852005], [-3.359724, 7.75895, 7.0], [3.359724, 1.939738, 10.458476], [3.359724, 0.0, 8.852005], [3.359724, 1.939738, 7.0], [1.679862, 4.849344, 10.458476], [1.679862, 2.909606, 8.852005], [1.679862, 4.849344, 7.0], [-0.0, 7.75895, 10.458476], [-0.0, 5.819212, 8.852005], [-0.0, 7.75895, 7.0], [6.719448, 1.939738, 10.458476], [6.719448, 0.0, 8.852005], [6.719448, 1.939738, 7.0], [5.039586, 4.849344, 10.458476], [5.039586, 2.909606, 8.852005], [5.039586, 4.849344, 7.0], [3.359724, 7.75895, 10.458476], [3.359724, 5.819212, 8.852005], [3.359724, 7.75895, 7.0], [6.069527, 1.001316, 13.797476], [7.509409, 2.663948, 15.184246], [5.349586, 3.079606, 16.80376], [3.189763, 3.495264, 13.797476], [4.629645, 5.157896, 15.184246], [2.469823, 5.573554, 16.80376], [-2.569764, 8.48316, 13.797476], [3.909704, 1.416974, 15.184246], [1.749882, 1.832632, 16.80376], [0.31, 5.989212, 13.797476], [1.749882, 7.651844, 15.184246], [-0.409941, 8.067503, 16.80376], [-0.409941, 2.24829, 13.797476], [1.029941, 3.910922, 15.184246], [-1.129882, 4.32658, 16.80376], [3.909704, 7.236186, 13.797476], [0.31, 0.17, 15.184246], [8.22935, 0.585658, 16.80376], [6.789468, 4.742238, 13.797476], [-1.849823, 6.40487, 15.184246], [6.069527, 6.820528, 16.80376]]}, "relaxed": {"symbols": ["Se", "Mo", "Te", "Se", "Mo", "Te", "Se", "Mo", "Te", "Se", "Mo", "Te", "Se", "Mo", "Te", "Se", "Mo", "Te", "Se", "Mo", "Te", "Se", "Mo", "Te", "Se", "Mo", "Te", "S", "Zr", "Se", "S", "Zr", "Se", "S", "Zr", "Se", "S", "Zr", "Se", "S", "Zr", "Se", "S", "Zr", "Se", "S", "Zr", "Se"], "cell": [[10.079172, 0.0, 0.0], [-5.039586, 8.728818, 0.0], [0.0, 0.0, 23.829605]], "positions": [[0.003395, 1.937776, 10.499286], [-0.00041, -0.001498, 8.877535], [0.000629, 1.940016, 7.0], [-1.676256, 4.849265, 10.513666], [-1.678469, 2.910855, 8.879539], [-1.679367, 4.849737, 7.001534], [-3.362832, 7.75487, 10.507595], [-3.359867, 5.816507, 8.882087], [-3.359529, 7.757977, 7.00086], [3.359943, 1.936378, 10.512458], [3.358714, -0.001125, 8.881922], [3.360078, 1.939514, 7.001614], [1.680305, 4.849905, 10.513747], [1.682621, 2.910244, 8.880717], [1.679973, 4.849699, 7.001638], [-0.001624, 7.760301, 10.515024], [0.001015, 5.820021, 8.883002], [-0.000498, 7.75894, 7.001646], [6.722036, 1.943281, 10.508102], [6.716819, 0.002347, 8.880261], [6.719099, 1.94046, 7.001019], [5.038044, 4.85005, 10.513597], [5.038898, 2.910205, 8.882721], [5.039415, 4.849119, 7.001792], [3.355737, 7.762518, 10.502519], [3.359328, 5.81912, 8.881573], [3.358855, 7.758876, 7.000379], [6.067345, 0.995943, 13.887907], [7.509362, 2.6652, 15.239444], [5.349842, 3.079825, 16.829336], [3.189653, 3.497234, 13.883969], [4.627935, 5.157512, 15.23719], [2.468768, 5.572887, 16.829295], [-2.566979, 8.485653, 13.887423], [3.910117, 1.416701, 15.237089], [1.750633, 1.832227, 16.828662], [0.3094, 5.98948, 13.881773], [1.748849, 7.651615, 15.238761], [-0.410147, 8.066705, 16.829605], [-0.414025, 2.250627, 13.894627], [1.030925, 3.910157, 15.237328], [-1.129569, 4.327932, 16.828668], [3.914486, 7.233893, 13.892892], [0.310723, 0.169191, 15.238283], [8.229113, 0.586019, 16.828482], [6.789346, 4.742778, 13.8844], [-1.849868, 6.404975, 15.237357], [6.070171, 6.820915, 16.828773]]}}, "run_times": ["r²SCAN+rVV10 relaxation of a free sheet in VASP, on 9×9 k-points, 2 runs (3 atoms): 276 to 398 s each on 16 vCPUs (AMD EPYC, Intel Xeon).", "r²SCAN and HSE06 bands of a free sheet in VASP, on 18×18 k-points (3 atoms): 312 s on 16 vCPUs (Intel Xeon).", "r²SCAN bands of a free sheet with spin–orbit coupling in VASP, on 36×36 k-points (3 atoms): 416 s on 16 vCPUs (Intel Xeon).", "r²SCAN and HSE06 bands of a free sheet in VASP, on 12×12 k-points (3 atoms): 125 s on 16 vCPUs (Intel Xeon).", "r²SCAN bands of a free sheet with spin–orbit coupling in VASP, on 24×24 k-points (3 atoms): 272 s on 16 vCPUs (AMD EPYC).", "r²SCAN+rVV10 search for the stack's spacing in VASP, on 2×2 k-points (48 atoms): 773 s on 16 vCPUs (AMD EPYC).", "r²SCAN+rVV10 relaxation of the stack in VASP, on 2×2 k-points (48 atoms): 1,669 s on 16 vCPUs (Intel Xeon).", "r²SCAN+rVV10 energy and dipole of the stack in VASP, on 2×2 k-points (48 atoms): 932 s on 16 vCPUs (AMD EPYC).", "r²SCAN+rVV10 energy and dipole of the stack's lower sheet in VASP, on 2×2 k-points (27 atoms): 578 s on 16 vCPUs (AMD EPYC).", "r²SCAN+rVV10 energy and dipole of the stack's upper sheet in VASP, on 2×2 k-points (21 atoms): 244 s on 16 vCPUs (AMD EPYC)."]}